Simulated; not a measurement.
{"series": "SiCl2* → SiCl* + Cl* on Mo(110)", "what_changes": "the layer that covers the face", "about": "These values are gathered from the members' own records, and the series may have further members that aren't given here. A pair of members is compared in the methods that have both. The methods disagree on it if two put it in opposite orders, each by more than any stated margin, and it's otherwise too close to tell if one is within that margin. Signs are counted likewise. A percentage is null where the mean size is within the margin. Agreement between methods doesn't show that they're right.", "quantities": [{"quantity": "the top above the free molecule, in eV", "methods_and_checks": ["Plane-wave PAW DFT. rev-vdW-DF2 made the structures and vibrations, from starts that learned potentials proposed, and r²SCAN+rVV10, optB88-vdW and RPBE are single points on those structures. optB88-vdW is close kin to rev-vdW-DF2, so their agreement shows little. RPBE has no dispersion, so it binds large fragments too weakly, to the slab and to each other. A star marks what is adsorbed. Energies are electronic, with no zero-point energy unless they say so. PET-MAD ran with D3 dispersion. A covered cell keeps its whole layer, and no barrier to getting through that is counted. Against 15 barriers of small molecules on Ru, Rh, Ir and NiAl, derived from measurements (three are those of functionals that match molecular beams, one of them RPBE), the mean absolute error was 0.41 eV (46% of the mean size) in rev-vdW-DF2, 0.50 (55%) in r²SCAN+rVV10, 0.35 (39%) in optB88-vdW and 0.16 (18%) in RPBE. On average rev-vdW-DF2 put the 7 from the gas 0.56 eV (77%) too low, the 5 splittings on the surface 0.29 eV (31%) too low and the 3 recombinations 0.28 eV (22%) too high. In rev-vdW-DF2, 29 differences between them of over 0.2 eV (0.87 on average) were 58% off, and 86% had the right sign. So rev-vdW-DF2 missed our pass mark (0.2 eV and 25%, with differences under 50% off and 85% right in sign). RPBE met it. Trends between faces are barely tested. No measured case had a halogen, a precursor or a large ligand, or was on Mo or a silicide. That check is of clean faces. Among spectators only two values were checked, water's binding among O on Ru and CO's barrier to burning among O on Rh (with 0.44 of a layer, against the measured 0.5), and the mean absolute error was 0.18 eV (20% of the mean size) in rev-vdW-DF2, 0.33 (37%) in r²SCAN+rVV10, 0.18 (21%) in optB88-vdW and 0.27 (30%) in RPBE. These are too few for a pass."], "members": [{"member": "none", "rev-vdW-DF2": -3.06, "r²SCAN+rVV10": -3.45, "optB88-vdW": -2.98, "RPBE": -2.09}, {"member": "Si*, 16 in the cell, or 14.3 a nm²", "note": "Its own record lists doubts.", "rev-vdW-DF2": -1.24, "r²SCAN+rVV10": -1.56, "optB88-vdW": -1.17, "RPBE": -0.54}], "agreement": {"margin": 0.05, "all methods but RPBE": {"on_each_member's_sign": {"agree": 2, "disagree": 0}, "on_each_pair's_order": {"agree": 1, "disagree": 0}}, "all methods": {"on_each_member's_sign": {"agree": 2, "disagree": 0}, "on_each_pair's_order": {"agree": 1, "disagree": 0}}, "r²SCAN+rVV10 against rev-vdW-DF2": {"on_each_member's_sign": {"agree": 2, "disagree": 0}, "on_each_pair's_order": {"agree": 1, "disagree": 0}, "mean_difference": -0.355, "mean_absolute_difference_as_percent_of_the_mean_size": 16.5, "mean_absolute_difference_in_changes_between_members_as_percent_of_their_mean_size": 3.8}, "optB88-vdW against rev-vdW-DF2": {"on_each_member's_sign": {"agree": 2, "disagree": 0}, "on_each_pair's_order": {"agree": 1, "disagree": 0}, "mean_difference": 0.075, "mean_absolute_difference_as_percent_of_the_mean_size": 3.5, "mean_absolute_difference_in_changes_between_members_as_percent_of_their_mean_size": 0.5}, "RPBE against rev-vdW-DF2": {"on_each_member's_sign": {"agree": 2, "disagree": 0}, "on_each_pair's_order": {"agree": 1, "disagree": 0}, "mean_difference": 0.835, "mean_absolute_difference_as_percent_of_the_mean_size": 38.8, "mean_absolute_difference_in_changes_between_members_as_percent_of_their_mean_size": 14.8}}}]}